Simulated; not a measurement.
{"formula": "C4H12N2O8SeU", "space_group": "C2/m", "property": "relaxed structure and formation energy", "method": {"name": "r²SCAN+rVV10", "program": "dft", "known_error": "On molecular and organic crystals with hydrogen in our tests, none with a Hubbard U, it put 14 formation energies 0.1 eV per atom below their measured enthalpies, and made volumes 5% too small, on average. Its competing phases and elements may have used any of our builds. Put on one zero, their energies agreed within 0.13 meV per atom in nine of ten, but about one magnetic run in fifty ended in another state."}, "notes": ["The values with spin–orbit coupling rest on a further run, with no atom moved. All the others leave it out. With Pa to Cm we haven't tested the coupling's effect on the formation energy against measurement, and it can differ much between functionals and between programs.", "The hull is built from a list of measured and predicted phases of these elements, in the same method. Most of those were relaxed by a learned potential and then loosely by DFT, which in a few left the potential's cell as it was.", "In our tests the cohesive energies of Th to Cm missed by up to 1 eV per atom.", "The formation energy leaves out zero-point energy, which matters with so much hydrogen.", "An organic compound can lie far above the hull and still keep, since its bonds change only over high barriers.", "The groups are judged by their atoms' distances, and leave out bonds to metals.", "A label such as N1 counts that element's sites, in the structure's order.", "Our list of phases has no other structure of this formula, so none was compared.", "Uranium has no stable isotope, so this crystal is radioactive.", "The gap in r²SCAN+rVV10 is typically 20 to 30% too narrow, by our tests.", "With spin–orbit coupling a gap in r²SCAN+rVV10 is usually too narrow, so it needn't be nearer the real one than the gap without."], "structure": {"cell": {"a": 21.417, "b": 7.088, "c": 7.839, "beta": 95.9}, "sites": [["N", "4i", 0.0158, 0, 0.1994], ["N", "4i", 0.3839, 0, 0.1835], ["H", "4i", 0.3987, 0, 0.9206], ["H", "4i", 0.392, 0, 0.4549], ["H", "8j", 0.0481, 0.3735, 0.6402], ["H", "8j", 0.0449, 0.3731, 0.9406], ["H", "8j", 0.1264, 0.204, 0.82], ["H", "8j", 0.1837, 0.3293, 0.9568], ["H", "8j", 0.1871, 0.3326, 0.7294], ["U", "4i", 0.1514, 0, 0.3248], ["C", "4i", 0.4265, 0, 0.0448], ["C", "4i", 0.4229, 0, 0.3531], ["C", "8j", 0.1565, 0.3277, 0.8316], ["O", "4i", 0.04, 0, 0.8508], ["O", "4i", 0.1263, 0, 0.5353], ["O", "4i", 0.1771, 0, 0.1149], ["O", "4i", 0.2533, 0, 0.4483], ["O", "8j", 0.0466, 0.1522, 0.2268], ["O", "8j", 0.167, 0.3194, 0.3348], ["Se", "4i", 0.2815, 0, 0.6597]], "relaxed_in": "r²SCAN+rVV10", "before_relaxation": {"source": "a measured one from the Crystallography Open Database", "space_group": "C2/m", "cell": {"a": 21.888, "b": 6.95, "c": 8.349, "beta": 97.62}, "sites": [["N", "4i", 0.0195, 0, 0.2034], ["N", "4i", 0.3843, 0, 0.1765], ["H", "4i", 0.3988, 0, 0.9426], ["H", "4i", 0.401, 0, 0.4217], ["H", "8j", 0.0488, 0.3872, 0.6581], ["H", "8j", 0.0503, 0.3873, 0.9451], ["H", "8j", 0.1306, 0.2128, 0.8243], ["H", "8j", 0.1811, 0.3248, 0.9384], ["H", "8j", 0.1816, 0.3292, 0.7508], ["U", "4i", 0.153, 0, 0.3354], ["C", "4i", 0.4242, 0, 0.0457], ["C", "4i", 0.4256, 0, 0.3347], ["C", "8j", 0.1558, 0.3263, 0.8353], ["O", "4i", 0.0343, 0, 0.8443], ["O", "4i", 0.1304, 0, 0.5292], ["O", "4i", 0.1742, 0, 0.1399], ["O", "4i", 0.2542, 0, 0.4477], ["O", "8j", 0.0504, 0.1548, 0.2329], ["O", "8j", 0.1663, 0.3224, 0.3517], ["Se", "4i", 0.284, 0, 0.6424]]}}, "values": {"formation_energy_eV_per_atom": -0.763, "energy_above_hull_meV_per_atom": 354, "cohesive_energy_eV_per_atom": 4.33, "band_gap_eV": 2.69, "gap_is_direct": true, "least_direct_gap_eV": 2.69, "density_g_per_cm3": 2.99, "volume_Å3_per_atom": 10.57, "magnetic_order": "none", "formation_energy_with_spin_orbit_eV_per_atom": -0.766, "band_gap_with_spin_orbit_eV": 2.36, "least_direct_gap_with_spin_orbit_eV": 2.38, "covalent_groups_of_non_metals_per_formula_unit": {"NO3": 1, "C4H12N": 1, "SeO3": 1}, "dimensions_of_bonding": 1, "is_polar": false, "nearest_neighbours_Å": {"H–C": 1.09, "N–O": 1.22, "N–C": 1.49, "O–Se": 1.69, "U–O": 1.79}, "neighbours": {"N1": "3 O (1 at 1.22 and 2 at 1.27 Å)", "N2": "4 C (3 at 1.49 and 1 at 1.50 Å)", "H1, H2, H3, H4, H5, H6 and H7": "1 C at 1.09 Å", "U": "7 O (2 at 1.79, 3 at 2.29 and 2 at 2.54 Å, the nearest two 180° apart) [distorted UO₇ pentagonal bipyramid]", "C1, C2 and C3": "3 H at 1.09 Å and 1 N at 1.49 to 1.50 Å", "O1": "1 N at 1.22 Å", "O2 and O3": "1 U at 1.79 Å", "O4 and O6": "1 Se at 1.69 to 1.71 Å and 1 U at 2.29 Å", "O5": "1 N at 1.27 Å and 1 U at 2.54 Å", "Se": "3 O (2 at 1.69 and 1 at 1.71 Å) [SeO₃ trigonal pyramid]"}, "lowest_mixture_of_other_formulas": [{"formula": "(NH4)4(CO3)(HCO3)2·H2O", "space_group": "Fmm2", "share_of_atoms": 0.661, "formation_energy_eV_per_atom": -0.915, "structure_is_from": "the Materials Project"}, {"formula": "H2O", "space_group": "R-3", "share_of_atoms": 0.107, "formation_energy_eV_per_atom": -1.067, "structure_is_from": "the Materials Project"}, {"formula": "UO2", "space_group": "Cmce", "share_of_atoms": 0.107, "formation_energy_eV_per_atom": -3.712, "structure_is_from": "our own calculations"}, {"formula": "C", "share_of_atoms": 0.089}, {"formula": "Se", "share_of_atoms": 0.036}], "energy_above_that_mixture_meV_per_atom": 354}, "measured": ["Measured at an unlisted temperature: a = 21.888 Å, b = 6.950 Å, c = 8.349 Å and β = 97.62° (Liu et al., Acta Crystallographica E, 2006; COD 2209637). The relaxed volume is 6.0% smaller. In the measured cell, the relaxed fractional coordinates put every atom but H within 0.23 Å of its measured place, and every H within 0.37 Å. A measured place of H is often rough, above all where it was found with X-rays, which hardly see H and put it too near the atom that it is bonded to. One Se atom's 3 nearest O in the measured crystal lie at a mean of 1.65 Å, and in the relaxed one the same atoms lie at a mean of 1.69 Å. Either the calculation or the measurement may be at fault, since published coordinates are often much less sure than the cell."], "notes_on_the_results": {"notes": ["DFT reaches this structure both by itself and after a learned potential has taken the relaxation's first steps. No distortion of lower symmetry was looked for, except any that an order of spins or orbitals brings, so the crystal may be unstable against one.", "Its volume ends 6% smaller and its cell's c ends 6% shorter than in the measured structure from which it began. The calculation leaves out thermal and zero-point expansion.", "Through its 3 O, N1 shares an edge with 1 U. Through its 7 O, U shares an edge with 1 N, and corners with 3 Se. Through its 3 O, Se shares corners with 3 U. That count leaves out C.", "The strongest bonds, judged by their lengths, form chains and separate C₄H₁₂N groups, and the shortest contact between those is H–H at 2.22 Å. That joins two of one kind of part, and not parts of different kinds. Between atoms other than H it is N–O at 2.83 Å.", "The formation energy is relative to N₂ molecules, H₂ molecules, α-U, graphite, O₂ molecules and trigonal Se.", "The relaxed crystal is itself among the listed phases, and the Materials Project or the COD lists a sample in its space group.", "No moments survive from a start with parallel spins.", "The band gap is direct, at Γ. The conduction bands are as low at the zone-boundary point k = (0.5, 0.5, −0.5), to within 0.01 eV. Here k is in the reciprocal axes of the conventional cell."]}, "run_times": {"relaxation_and_ground_state": ["The learned potential PET-OMat, first guess at the structure, which DFT may not use (56 atoms): 25 s on 4 vCPUs (AMD EPYC).", "r²SCAN+rVV10 single point, 3 runs (56 atoms, 15 k-points): from 8 s to 13 s (spin-polarised) on 16 vCPUs (AMD EPYC), summing to 33 s.", "r²SCAN+rVV10 relaxation, 4 runs (56 atoms): from 43 s (15 k-points, 2 steps) to 7.2 min (15 k-points, 27 steps) on 16 vCPUs (AMD EPYC), summing to 11 min.", "r²SCAN+rVV10 single point with band energies, 2 runs (56 atoms, 15 k-points): 13 s (bands at 21 k-points) and 14 s (bands at 49 k-points) on 16 vCPUs (AMD EPYC).", "r²SCAN+rVV10+SOC single point with band energies, 2 runs (56 atoms, 15 k-points): 24 s (bands at 13 k-points) and 30 s (with a search for the band edges over many further k-points) on 16 vCPUs (AMD EPYC).", "Together these used 3.6 vCPU-hours."]}}